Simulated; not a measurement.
{"formula": "Ti2Pd2InBi", "space_group": "I-42d", "property": "refractive index and optical absorption", "method": {"name": "r²SCAN by independent particles, moved to HSE06's gap, without excitons, local fields, phonons or spin–orbit coupling", "program": "dft", "known_error": "In our tests on 54 crystals with direct gaps over 1.2 eV, it missed the refractive index measured below the gap by 3% on average, while Abbe numbers were about a quarter too high, and absorption near the edge was often only half the measured."}, "notes": ["If p, d or f levels of Bi form a band edge, spin–orbit coupling mixes them, which can brighten a weak or forbidden transition, though not one that parity forbids.", "The onsets share the error of HSE06's gap. In our tests on nine compounds of Pd, Pt or Ir without moments, none an oxide, fluoride or chloride, HSE06 missed the measured gap by 0.3 eV on average, either way.", "The remaining notes are on the crystal's structure and ground state.", "Without spin–orbit coupling, the gap in r²SCAN of a compound of Pb, Bi or Po can be far wider than the real one, as it is in PbTe and Bi₂Te₃."], "values": {"refractive_index_at_long_wavelengths": 4.89, "electronic_permittivity": 23.9, "refractive_index_at_589_nm": 4.41, "refractive_index_at_589_nm_by_polarisation": {"across c": 4.39, "along c": 4.44}, "birefringence_at_long_wavelengths": 0.023, "birefringence_at_589_nm": 0.051, "abbe_number": null, "onset_of_direct_absorption_at_1_per_μm_eV": 0.97, "onset_above_band_gap_eV": 0.32, "onset_of_direct_absorption_at_10_per_μm_eV": 1.3, "direct_absorption_at_589_nm_per_μm": 69, "efficiency_of_an_ideal_solar_cell_0.5_μm_thick_by_direct_absorption_percent": 17.0}, "structure": {"cell": {"a": 6.236, "c": 12.52}, "sites": [["Ti", "8c", 0, 0, 0.2439], ["Pd", "8d", 0.2456, 0.25, 0.125], ["In", "4a", 0, 0, 0], ["Bi", "4b", 0, 0, 0.5]], "relaxed_in": "r²SCAN", "starting_structure": "a calculated one from the Open Quantum Materials Database"}, "ground_state": {"method": "r²SCAN", "program": "dft", "energy_above_hull_meV_per_atom": 31, "magnetic_order": "none"}, "notes_on_the_results": {"notes": ["Every transition is moved up by 0.17 eV, which makes the least direct gap 0.65 eV, as in HSE06. That is also its band gap.", "The transition across r²SCAN's least direct gap, at Γ, is forbidden or nearly so: its Kane energy 2|p|²/m is under 0.01 eV. The first transition at that point whose mean Kane energy is 1 eV or more lies 1.41 eV higher.", "Direct absorption that is under 1 per μm, but can still matter in a thick piece, begins at the least direct gap of 0.65 eV.", "The polarisations' onsets lie close together: their spread, from where one reaches 1 per μm to where all do, is 0.04 eV.", "Up to 8 eV, the mean ε₂, smoothed by 0.1 eV, has a peak of 38 at 1.6 eV.", "Light of 589 nm lies above the direct gap, so the index there is the real part of a complex one, which we haven't tested and which can change fast with the wavelength. The mean index doesn't rise from 656 nm to 486, where it is 4.82 and 3.49, so it has no Abbe number.", "Sunlight (AM1.5G) offers 61.1 mA/cm² above the band gap of 0.65 eV, of which a film 500 nm thick on a mirror, with no reflection at its front, absorbs 49.6. With only the radiative loss of a perfect absorber with that gap, a film's efficiency would be 17.0%."]}, "run_times": {"this_property": ["HSE06 single point with band energies (12 atoms, 75 k-points, bands at 5 k-points): 46 s on 16 vCPUs (AMD EPYC).", "r²SCAN single point with independent-particle optics (12 atoms, 147 k-points, 175 bands, k·p interpolation between the k-points): 2.3 min on 4 vCPUs (AMD EPYC).", "r²SCAN single point with independent-particle optics (12 atoms, 147 k-points, 1 k-point for the optics, 56 empty bands): 35 s on 4 vCPUs (AMD EPYC).", "Together these used 24 vCPU-minutes."]}}